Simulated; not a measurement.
{"formula": "Pt2Ge", "space_group": "P-62m", "property": "relaxed structure and ground state", "method": {"name": "optB88-vdW", "program": "VASP 6.6.1", "in_general": "The crystal is relaxed with density functional theory in VASP, a plane-wave PAW code, using optB88-vdW, a nonlocal van der Waals functional, with spin. DFT starts from a learned potential's guess (PET-MAD or PET-OMat) where that lies near the starting structure, and from the starting structure too where the guess goes far. A few collinear magnetic orders are tried wherever a moment survives, and the relaxation keeps the starting symmetry unless such an order lowers it. All this is at 0 K, for perfectly ordered crystals, without zero-point energy, spin–orbit coupling or a Hubbard U. VASP gives the energies, forces and stresses, and our own optimiser moves the atoms and the cell, with the stress corrected for the finite cutoff."}, "values": {"volume_Å3_per_atom": 15.94, "density_g_per_cm3": 16.07, "formation_energy_eV_per_atom": -0.314, "band_gap_eV": 0.0, "magnetic_order": "none"}, "structure": {"cell": {"a": 6.836, "c": 3.545}, "sites": [["Pt", "3f", 0.3754, 0, 0], ["Pt", "3g", 0.7132, 0, 0.5], ["Ge", "1a", 0, 0, 0], ["Ge", "2d", "1/3", "2/3", 0.5]], "relaxed_in": "optB88-vdW", "starting_structure": "a calculated one from the Materials Project", "before_relaxation": {"space_group": "P-62m", "cell": {"a": 6.744, "c": 3.541}, "sites": [["Pt", "3f", 0.3782, 0, 0], ["Pt", "3g", 0.7169, 0, 0.5], ["Ge", "1a", 0, 0, 0], ["Ge", "2d", "1/3", "2/3", 0.5]]}}, "notes_on_the_results": {"notes": ["Relaxed Pt₂Ge: space group P-62m, 9 atoms in the primitive cell, 15.94 Å³ per atom, 16.07 g/cm³", "Neighbours: Pt1 has 5 Ge (1 at 2.57 and 4 at 2.79 Å) and 6 Pt (2 at 2.91 and 4 at 2.92 Å). Pt2 has 4 Ge (2 at 2.45 and 2 at 2.64 Å) and 6 Pt (2 at 2.91 and 4 at 2.92 Å). Ge1 has 9 Pt (3 at 2.57 and 6 at 2.64 Å) [tricapped trigonal prism]. Ge2 has 9 Pt (3 at 2.45 and 6 at 2.79 Å). The shortest Ge–Ge distance is 3.55 Å.", "Formation energy: −0.314 eV per atom, from fcc Pt (space group Fm-3m) and Ge (space group Fd-3m).", "Magnetism: no moments. No lower state came from starting with parallel spins.", "Band gap (optB88-vdW): none, so it is a metal. Its electrons could fill whole bands, but these overlap the next by at least 1.31 eV. The density of states at the Fermi level, averaged over about 0.1 eV, is 0.21 per eV per atom."]}, "run_times": {"this_calculation": ["VASP, optB88-vdW single point, 4 runs (9 atoms): from 40 s (45 k-points, spin-polarised, light settings) to 2.4 min (225 k-points, spin-polarised, light settings) on 16 vCPUs (AMD EPYC), summing to 5.3 min.", "The learned potential PET-OMat, finite-difference Hessian to precondition DFT's relaxation (9 atoms): 11 s on 4 vCPUs (AMD EPYC).", "VASP, optB88-vdW relaxation (9 atoms, 200 k-points, 4 steps): 3.8 min on 16 vCPUs (AMD EPYC).", "VASP, optB88-vdW single point with band energies (9 atoms, 396 k-points, bands at 98 k-points): 3.6 min on 16 vCPUs (AMD EPYC).", "Together these used 3.4 vCPU-hours."]}}